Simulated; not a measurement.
{"formula": "BiSc(BO3)2", "space_group": "R-3", "property": "point defect", "of": {"defect": "N on O's site"}, "method": {"name": "HSE06 supercell at one k-point, with the atoms held where r²SCAN left them after a search in PBEsol, and corrected for its size", "program": "VASP 6.6.1, with our DFT code for the band gap and the permittivities, and pydefect 0.10.1 for the correction"}, "notes": ["Charges from +3 to −1 were calculated, in a supercell of 80 atoms whose images lie 9.9 Å apart. There, at one mean-value k-point, away from Γ, VASP relaxed 15 defect structures with PBEsol, and then, with r²SCAN, the best at each charge that the defect held. A relaxation stops, often at its first step in the second functional, once it is predicted to gain under 4 meV more in the first or 8 meV in the second, and that gain is counted. One that runs out of steps may have up to 50 meV left. The size correction (after Kumagai and Oba) uses a static permittivity of 19 to 22 by axis.", "Only the nearest neighbours are listed, so longer bonds may be left out.", "In such a compound of Bi, HSE06's gap may be too wide as well as too narrow, and the levels' depths err with it.", "The remaining notes are on the crystal's structure and ground state.", "With spin–orbit coupling a gap in r²SCAN is usually too narrow, so it needn't be nearer the real one than the gap without."], "caution": "Some of these results are doubtful; see the notes after them.", "values": {"host_band_gap_eV": 5.13, "stable_charges": null, "transition_levels": [{"charges": "+2/0", "above_valence_band_eV": null, "below_conduction_band_eV": null}, {"charges": "0/-1", "above_valence_band_eV": 1.56, "below_conduction_band_eV": 3.57}]}, "structure": {"cell": {"a": 4.949, "c": 16.133}, "sites": [["Bi", "3a", 0, 0, 0], ["Sc", "3b", 0, 0, 0.5], ["B", "6c", 0, 0, 0.2438], ["O", "18f", 0.0341, 0.2937, 0.2448]], "relaxed_in": "r²SCAN", "starting_structure": "a calculated one, made by putting other elements into a structure from the Materials Project or the Crystallography Open Database and relaxing it with the learned potential PET-OMat"}, "ground_state": {"method": "r²SCAN", "program": "our DFT code", "energy_above_hull_meV_per_atom": 0, "magnetic_order": "none"}, "notes_on_the_results": {"notes": ["VASP then ran HSE06 on five of the defect's structures and on the perfect cell, with the atoms held. Those are the states that were stable in r²SCAN or might become so, and the hybrid hasn't tested any other charge. The valence-band top is the perfect cell's highest level, moved by r²SCAN's step from its k-point to the true top, and the gap of 5.1 eV is HSE06's by our DFT code. These values leave out spin–orbit coupling, which narrows the ground state's gap by 0.79 eV.", "At a charge of +1 it was run only without spin, between two states that have spin. So a lower state there may have been missed, and the level that skips it isn't settled.", "As the Fermi level rises through the gap, the defect's charge seems to go from +2 to 0, then −1. (+2/0) isn't settled, and came out 0.51 eV above the valence-band top and 4.62 eV below the conduction-band bottom. It takes more than one electron at once, but there the charge +1 lies 0.01 eV higher, so near that a negative U isn't shown. (0/−1) lies 1.56 eV above the valence-band top and 3.57 eV below the conduction-band bottom.", "Counting from the valence-band top, the study from r²SCAN's energies, in the same gap, has (+2/+1) at 0.62 eV; (+1/0) at 0.70 eV; (0/−1) at 1.58 eV.", "At a charge of −1, it has 1 B at 1.41 Å, 1 Sc at 2.09 Å and 1 Bi at 2.17 Å, where O had 1 B at 1.38 Å and 1 Sc at 2.11 Å. At a charge of 0, with one unpaired electron and 77% of the atoms' spin on one N, it has 1 B at 1.44 Å and 1 Sc at 2.22 Å, where O had 1 B at 1.38 Å and 1 Sc at 2.11 Å. At a charge of +2, with one unpaired electron and 71% of the atoms' spin on one N, it has 1 B at 1.49 Å and 1 Bi at 2.23 Å, where O had 1 B at 1.38 Å, 1 Sc at 2.11 Å and 1 Bi at 2.40 Å (of which 1 Sc is now 2.34 Å away).", "The remaining notes are on the crystal's structure and ground state.", "Without spin–orbit coupling, a wide gap in r²SCAN of an oxide of Bi is typically within about 10% of the measured edge of absorption."], "on_the_method": {"known_error": "Only two deep acceptors' levels were checked, which were 0.06 and 0.13 eV deeper than measured."}}, "run_times": {"this_property": ["Our DFT code, r²SCAN single point (10 atoms, 98 k-points): 6 s on 4 vCPUs (AMD EPYC).", "Our DFT code, HSE06 single point with band energies (10 atoms, 4×4×4 k-mesh, bands at 2 k-points): 20 s on 16 vCPUs (AMD EPYC).", "Our DFT code, r²SCAN single point with band energies (10 atoms, 196 k-points, bands at 4 k-points): 7 s on 4 vCPUs (AMD EPYC).", "Our DFT code, r²SCAN DFPT Γ-point phonons, permittivity and Born charges with their ground state (10 atoms, 98 k-points, further k-points of its own for the field's response): 19 s on 16 vCPUs (AMD EPYC).", "pydefect, finite-size charge corrections, 20 runs: 2 to 3 s each on 4 vCPUs, summing to 46 s.", "Its runs, timed or not, include those on the perfect crystal, and the semilocal search for the defect's structures."]}}